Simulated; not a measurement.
{"formula": "Cu2ZnGeS4", "space_group": "I-42m", "property": "point defect", "of": {"defect": "Al on Zn's site"}, "method": {"name": "DD-RSH-CAM supercell at one k-point, with the atoms held where r²SCAN left them after a search in PBEsol, and corrected for its size", "program": "VASP 6.6.1, with our DFT code for the band gap and the permittivities, and pydefect 0.10.1 for the correction", "known_error": "Seventeen donors' levels were 0.19 eV from measured ones on average, but the six deeper than 0.1 eV were 0.4 off and the worst 1.7."}, "notes": ["Charges from +1 to −1 were calculated, in a supercell of 48 atoms whose images lie 9.9 Å apart. There, at one mean-value k-point, away from Γ, VASP relaxed eight defect structures with PBEsol, and then, with r²SCAN, the best at each charge that the defect held. A relaxation stops, often at its first step in the second functional, once it is predicted to gain under 4 meV more in the first or 8 meV in the second, and that gain is counted. One that runs out of steps may have up to 50 meV left. The size correction (after Kumagai and Oba) uses a static permittivity of 10.0 to 10.7 by axis.", "Only the nearest neighbours are listed, so longer bonds may be left out.", "The remaining notes are on the crystal's structure and ground state.", "r²SCAN puts Cu's and Ag's filled d levels too high, so such a compound's gap is typically 0.6 to 1.1 eV too narrow, and can close."], "caution": "Some of these results are doubtful; see the notes after them.", "values": {"host_band_gap_eV": 2.14, "stable_charges": [1, 0], "further_charges_may_be_stable": true, "transition_levels": [{"charges": "+1/0", "above_valence_band_eV": null, "below_conduction_band_eV": null}]}, "structure": {"cell": {"a": 5.28, "c": 10.626}, "sites": [["Cu", "4d", 0, 0.5, 0.25], ["Zn", "2a", 0, 0, 0], ["Ge", "2b", 0, 0, 0.5], ["S", "8i", 0.2422, 0.2422, 0.373]], "relaxed_in": "r²SCAN", "starting_structure": "a calculated one from the Materials Project"}, "ground_state": {"method": "r²SCAN", "program": "our DFT code", "energy_above_hull_meV_per_atom": 0, "magnetic_order": "none"}, "notes_on_the_results": {"notes": ["VASP then ran DD-RSH-CAM on three of the defect's structures and on the perfect cell, with the atoms held. Those are the states that were stable in r²SCAN or might become so, and the hybrid hasn't tested any other charge. The valence-band top is the perfect cell's highest level, moved by r²SCAN's step from its k-point to the true top, and the gap of 2.1 eV is DD-RSH-CAM's by our DFT code. DD-RSH-CAM's share of exact exchange falls from 100% at short range to 12% at long range, which is the inverse of the crystal's electronic permittivity, and is half way between at 0.4 Å. In our tests DD-RSH-CAM gives Cu₂O its measured gap, but makes those of CuCl, CuBr and CuI 0.5 to 0.8 eV too wide.", "The study in r²SCAN has these doubts. At a charge of −1, but for the move of the conduction-band bottom to HSE06's, electrons are bound hardly more deeply than in the perfect crystal, if at all, and may lie on the host. So that charge isn't counted. Whether a charge more negative than 0 is stable isn't known, since that turns on an energy that this method can't give. The hybrid ran only on its structures, so a level beside a charge of −1 isn't settled here either.", "As the Fermi level rises through the gap, the defect's charge goes from +1 to 0. (+1/0) isn't settled: at a charge of 0, the search for a trapped electron found only one that has at most a quarter of its orbital on any one atom, and whose depth this method can't give. It isn't known whether the defect can turn negative.", "Counting from the valence-band top, the study from r²SCAN's energies, in HSE06's gap of 1.6 eV, has (+1/−1) unsettled at 1.57 eV. Not all of that study's levels are settled.", "At a charge of +1, it has 4 S at 2.29 Å, where Zn had 4 S at 2.35 Å.", "At a charge of −1, DD-RSH-CAM leaves a force of 0.8 eV/Å, net of any in the perfect cell, on an atom of a localised state that misses being stable by 0.22 eV, so that state might gain up to some tenths of an eV by relaxing.", "These further numbers aren't settled. By DD-RSH-CAM's own states, at +1, 0 and −1, (+1/0) lies 0.02 eV inside the conduction band.", "Another form of this crystal is 5 meV per atom lower, so this one may be unstable to a distortion that this supercell can't hold."]}, "run_times": {"this_property": ["Our DFT code, r²SCAN DFPT permittivity and Born charges with their ground state (8 atoms, 245 k-points, 2,400-point non-uniform k-mesh for the field's response in a reduced basis): 5.5 min on 16 vCPUs (AMD EPYC).", "Our DFT code, RPA@r²SCAN dielectric matrix at one q-point with its ground state (8 atoms, 9 k-points, 1,329 empty bands, 150 eV screening cutoff): 45 s on 16 vCPUs (Intel Xeon).", "Our DFT code, DD-RSH-CAM single point (8 atoms, 5×5×5 k-mesh): 35 s on 16 vCPUs (AMD EPYC).", "Our DFT code, DD-RSH-CAM's screened stand-in single point with band energies (8 atoms, 5×5×5 k-mesh, bands at 1 k-point): 50 s on 16 vCPUs (Intel Xeon).", "Our DFT code, r²SCAN single point (8 atoms, 75 k-points): 4 s on 4 vCPUs (AMD EPYC).", "Our DFT code, HSE06 single point with band energies (8 atoms, 5×5×5 k-mesh, bands at 1 k-point): 28 s on 16 vCPUs (AMD EPYC).", "Our DFT code, r²SCAN single point with band energies (8 atoms, 147 k-points, bands at 4 k-points): 6 s on 4 vCPUs (AMD EPYC).", "Our DFT code, r²SCAN DFPT Γ-point phonons, permittivity and Born charges with their ground state (8 atoms, 245 k-points, 2,400-point non-uniform k-mesh for the field's response in a reduced basis): 9.8 min on 16 vCPUs (AMD EPYC).", "pydefect, finite-size charge corrections, 12 runs: 2 to 3 s each on 4 vCPUs, summing to 34 s.", "Its runs, timed or not, include those on the perfect crystal, and the semilocal search for the defect's structures."]}}